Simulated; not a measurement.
{"compound": "Rh(C6H10)(C5H5)", "formula": "C11H15Rh", "g_per_mol": 250.1, "ligands_with_charges_guessed_from_their_bond_lengths": {"C6H10": "C=CCCC=C, bound by 4 C in the start", "C5H5": "c1cc[cH-]c1, bound by 5 C in the start"}, "crystal": "This packing is hypothetical. The start is the measured structure of Co(C6H10)(C5H5) (at 200 K, Hapke et al., 2010, doi:10.1021/om100692k; COD 4066896), with its Co replaced by Rh. A real crystal of the compound, if there is one, may pack or join in another way, which would probably make it less volatile. Some of its sites were disordered, and only one of each was kept. As it's used here, it's in Pc and is made of molecules, with 2 C11H15Rh in a primitive cell.", "method": "Plane-wave PAW DFT in VASP 6.6.1, at 520 eV, without spin–orbit coupling. rev-vdW-DF2 relaxed the crystal, with its cell and in its starting symmetry unless a mode at Γ proved clearly unstable, and the free molecule. r²SCAN-D4, r²SCAN+rVV10 and, in all but the dearest crystals, PBE0-D4 are single points on those structures. The compound is taken to stay this crystal and to evaporate whole: melting, other crystal forms, the loss of a ligand and decomposition weren't calculated, so a value doesn't show that it can be sublimed. Each molecule is in a cube that keeps it over 9 Å from its images, with a dipole correction. The crystal's k-mesh is 3×3×2 for its energies, in a primitive cell of 5.6×6.7×12.8 Å. PBE0's exact exchange is cut off at 7 Å in both phases. No larger or smaller molecule was tried in the vapour. Its vibrations weren't calculated, so it has no vapour pressure, and the crystal's stability is untested.", "known_errors": ["In a check against measurements, rev-vdW-DF2 met our marks for enthalpies and temperatures, but missed our mark for changes between like compounds. They're mostly halides, carbonyls, cyclopentadienyls and β-diketonates, with no amide or alkoxide. Some vibrations, single points and gases' shapes were redone after its first scores.", "On 69 measured crystals the enthalpy's mean error was 13% in rev-vdW-DF2, 13% in r²SCAN-D4, 19% in r²SCAN+rVV10 and 11% in PBE0-D4, with biases of +8%, +3%, +17% and +3%. Part of that is the measurements', as two of one compound differ by 13% on average, in the 39 that have several. In rev-vdW-DF2 the change between 92 like pairs was off by 14 kJ/mol (81% of its mean size), with the right sign in 40 of the 53 changes of 10 kJ/mol or more.", "On 29, the kelvins at which a measured pressure is reached were off by 8%, 12%, 8% and 12%, in that order of methods, and the pressures by a mean 1.0, 1.6, 1.0 and 1.7 powers of ten. For the 16 metal-organics, hypothetical packings included, log10 of the calculated pressure over the measured one averaged +1.2, +1.9, +0.1 and +2.4, and 9 M(acac)3's entropies of sublimation were 12 to 20% too high, which r²SCAN+rVV10's high enthalpies offset.", "Hypothetical packings were off by 24% in 25 enthalpies and 15% in 6 temperatures, in rev-vdW-DF2. The worst temperature, ZrBr4's, was off by -44%.", "A second DFT program, our DFT code, repeated 44 early crystals' static energies on the same structures. It differed by a mean 1.5% in r²SCAN+rVV10, but was always lower in rev-vdW-DF2: by 4 to 7% for compounds with carbon, and by up to 18% for halides.", "In small crystals, 680 eV (six tested) or finer grids (five) moved the static energies by 0.6% at most. Another 3 Å on the least vacuum and the mesh's least repeat (eleven) moved them by up to 0.3%, or 2% in SbI3. A larger cell for the vibrations moved six crystals' entropies by up to 1.6%, and their lowest optical modes by up to 7%, but in 39 whose first cell had forces of over 0.04 eV/Å it moved the entropy by up to 6%, and in 17 of those a low mode by 10 to 58%. ", "For a random 30 early molecules of over 35 atoms, a longer search of the gas's shapes, from another seed, gained at most 0.6 kJ/mol (0.3% of the static energy). "], "spin": {"net_unpaired_electrons": "0", "about": "No other spin of the crystal's own molecule was calculated."}, "sublimation": [{"change": "Rh(C6H10)(C5H5), crystal → Rh(C6H10)(C5H5), gas", "static_energy_kJ_per_mol": {"rev-vdW-DF2": 89.5, "r²SCAN-D4": 84.2, "r²SCAN+rVV10": 93.9, "PBE0-D4": 83.6, "range": "10.3 kJ/mol, 12% of their mean size"}, "enthalpy_at_298_K_kJ_per_mol_guessed_as_2RT_less": {"rev-vdW-DF2": 84.5, "r²SCAN-D4": 79.2, "r²SCAN+rVV10": 89.0, "PBE0-D4": 78.6, "range": "10.4 kJ/mol, 13% of their mean size"}}], "parts_of_the_first_static_energy_kJ_per_mol": {"parting_the_rigid_molecules_in_rev-vdW-DF2": 90.8, "their_relaxing_in_the_gas_in_rev-vdW-DF2": -1.3, "the_D4_term_of_r²SCAN-D4": 54.9, "the_D4_term_of_PBE0-D4": 89.9}, "in_rev-vdW-DF2": {"mean_bonds_Å": {"relaxed_crystal": {"Rh–C": 2.198}, "gas": {"Rh–C": 2.199}}, "crystal": {"density_g_per_cm3": 1.75, "short_contacts_between_molecules_Å": {"C···H": 2.65, "H···H": 2.11, "C···C": 3.54, "Rh···C": 3.91}, "space_group": "Pc", "hall_symbol": "P -2yc", "cell_Å_and_degrees": [5.613, 12.792, 8.012, 90.0, 124.393, 90.0], "fractional_sites": "Rh 0.7003 0.2807 0.8651; C 0.0459 0.0993 0.1397; C 0.7582 0.0501 0.9751; C 0.7590 0.2558 0.1470; C 0.3482 0.1724 0.7258; C 0.0012 0.2150 0.1532; C 0.6075 0.1192 0.7880; C 0.5910 0.4515 0.7729; C 0.8963 0.4361 0.9108; C 0.4995 0.3911 0.5978; C 0.9964 0.3728 0.8128; C 0.7502 0.3437 0.6209; H 0.1402 0.0598 0.2878; H 0.2042 0.0893 0.1001; H 0.6177 0.0422 0.0300; H 0.7909 0.9702 0.9385; H 0.7789 0.3308 0.2204; H 0.5997 0.2027 0.1394; H 0.2493 0.1608 0.8096; H 0.1963 0.1945 0.5670; H 0.2000 0.2619 0.2307; H 0.6541 0.1022 0.6751; H 0.4575 0.4981 0.8031; H 0.0293 0.4719 0.0596; H 0.2774 0.3828 0.4671; H 0.2188 0.3501 0.8747; H 0.7495 0.2940 0.5102"}, "gas": {"Rh(C6H10)(C5H5)": {"search": "The learned potential OrbMol-v2 relaxed 16 shaken starts, with any groups turned, and no other isomer tried. DFT relaxed the shape that it has in the crystal's start, and the potential's lowest. They ended within 0.3 kJ/mol. One ring was then turned halfway to its next atom and it was relaxed again, which gained under 0.3 kJ/mol, if anything.", "ligand_atoms_at_bonding_distance": "Rh has 9 C", "dipole_D": 0.5, "structure_Å": "Rh 0.089 -0.142 -0.095; C -1.522 1.000 2.184; C -0.082 1.072 2.690; C -0.988 -1.357 1.263; C 1.715 -0.092 1.279; C -1.631 -0.090 1.138; C 0.873 1.029 1.506; C 0.136 -1.317 -2.067; C -0.969 -0.395 -2.016; C 1.325 -0.560 -1.983; C -0.449 0.945 -1.988; C 0.969 0.838 -1.914; H -2.238 0.832 3.015; H -1.798 1.963 1.721; H 0.126 0.219 3.358; H 0.081 1.984 3.288; H -1.420 -2.225 0.757; H -0.427 -1.607 2.168; H 1.720 -0.918 1.997; H 2.648 0.028 0.721; H -2.534 -0.043 0.516; H 1.175 2.004 1.104; H 0.064 -2.401 -2.121; H -2.021 -0.668 -2.074; H 2.337 -0.957 -1.957; H -1.029 1.863 -2.007; H 1.672 1.667 -1.860"}}}, "run_times": ["r²SCAN single point on a molecule, to choose its spin, in VASP (27 atoms): 57 s on 16 vCPUs (AMD EPYC).", "rev-vdW-DF2 relaxation of a crystal and its cell in VASP (54 atoms): 665 s on 16 vCPUs (AMD EPYC).", "single points on a crystal, up to r²SCAN+rVV10, in VASP (54 atoms): 180 s on 16 vCPUs (AMD EPYC).", "single points on a crystal, up to PBE0, in VASP (54 atoms): 1,248 s on 16 vCPUs (Intel Xeon).", "rev-vdW-DF2 single point on a molecule in its crystal's shape, in VASP (27 atoms): 65 s on 16 vCPUs (Intel Xeon).", "a search of a molecule's shapes, with the learned potential OrbMol-v2 (27 atoms): 43 s on 8 vCPUs (Intel Xeon).", "rev-vdW-DF2 relaxation of a molecule in VASP, 3 runs (27 atoms): 803 to 1,085 s each on 16 vCPUs (AMD EPYC, Intel Xeon).", "single points on a molecule, up to r²SCAN+rVV10, in VASP (27 atoms): 262 s on 16 vCPUs (AMD EPYC).", "single points on a molecule, up to PBE0, in VASP (27 atoms): 104 s on 16 vCPUs (AMD EPYC)."]}